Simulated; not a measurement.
{"formula": "LiBa3Re2O9", "space_group": "P-3m1", "property": "orbital make-up of the electronic states", "method": {"name": "r²SCAN, with Löwdin's projections of the states", "program": "our DFT code", "known_error": "In our tests on 61 crystals, our DFT code and VASP agreed within 0.05 eV on a centre and 1 point on a share nine times in ten, but another choice of orbitals often changes a share by 10 to 60% of itself, and typically moves a centre by 0.1 eV, or by 0.3 for an early metal's d and 0.7 for a metal's p."}, "notes": ["Our DFT code projects the states on free atoms' orbitals, made orthogonal by Löwdin's method, and our own script averages over energy, so counts and shares are approximate.", "A shell's centre is the mean energy of the middle 80% of its filled states, over all its element's atoms, and its marks are the means around their 10% and 90% points. Its count includes its share of the bonds, so a formally empty shell has one too.", "What a shell has below the lowest energy that is counted, as in the 2s bands of N, O and F, is left out, so its count can be short.", "Energies are from the Fermi level, and states are counted down to −12 eV, or −17 for Ba 5p. A shell may have gaps between its marks, so its centre is a mean and needn't be a level. Weight in a distant band can pull a mark far out, and the centre too.", "Densities of states are of both spins, and are converged to about 5%, except beside narrow peaks and in dips. Those at the Fermi level are averaged over about 0.1 eV, so beside a steep edge they take in its tail.", "The rest of the states lies in shells that aren't named, such as most elements' outer s, or in no orbital, as between the atoms. Most metals' empty p shells aren't projected on, so their neighbours' counts and shares take in part of that weight.", "The empty d shell of Ba is projected on for the shares, and not for the counts.", "The d shell of Ba is wide enough to take in part of the neighbours' states, so its weight at the Fermi level can be too high.", "These states are calculated without spin–orbit coupling, which would split Ba 5p and Re 5d.", "The remaining notes are on the crystal's structure and ground state.", "Without a U, r²SCAN can turn an insulating oxide or halide with moments into a metal.", "The magnetic orders were compared without spin–orbit coupling, which is strong on Re, and can change which is lowest.", "r²SCAN can give a metal moments that are too large, or that the real one lacks, and can choose the wrong order."], "caution": "The crystal's structure or ground state is in some doubt; see the notes after the results.", "values": {"filled_shells": {"Ba 5p": {"electrons_per_atom": 5.9, "centre_eV": -12.69, "lower_mark_eV": -13.1, "upper_mark_eV": -11.1}, "Re 5d": {"electrons_per_atom": 4.2, "centre_eV": -5.53, "lower_mark_eV": -8.0, "upper_mark_eV": -0.3}, "O 2p": {"electrons_per_atom": 5.0, "centre_eV": -4.58, "lower_mark_eV": -7.3, "upper_mark_eV": -2.9}}, "states_at_the_fermi_level_per_eV_per_atom": 0.13, "mean_states_per_eV_per_atom_in_ranges_from_the_fermi_level": {"−1.5 to 0 eV": 0.13, "−0.3 to 0 eV": 0.29, "0 to 0.3 eV": 0.25, "0 to 1.5 eV": 0.4}, "shares_at_the_fermi_level_percent": {"Re 5d": 58, "O 2p": 35, "Ba 5d": 4, "the rest": 3}, "states_at_the_fermi_level_per_eV_per_atom_of_its_element": {"Ba 5d": 0.026, "Re 5d": 0.56, "O 2p": 0.074}}, "structure": {"cell": {"a": 5.712, "c": 7.049}, "sites": [["Li", "1a", 0, 0, 0], ["Ba", "1b", 0, 0, 0.5], ["Ba", "2d", "1/3", "2/3", 0.1524], ["Re", "2d", "1/3", "2/3", 0.665], ["O", "3f", 0.5, 0, 0.5], ["O", "6i", 0.1765, 0.8235, 0.8152]], "relaxed_in": "r²SCAN", "starting_structure": "a calculated one from the Alexandria database"}, "ground_state": {"method": "r²SCAN", "program": "our DFT code", "energy_above_hull_meV_per_atom": 14, "magnetic_order": "antiferromagnetic"}, "notes_on_the_results": {"notes": ["Within 1.5 eV of the Fermi level the density of states, per eV and atom and averaged over about 0.1 eV, is highest (0.62) at +0.95 eV. It stays above half of that from +0.73 to +1.48 eV. Unaveraged, it is under 0.002, as in a gap or a very light band, from about −2.57 to −0.67 eV.", "The remaining notes are on the crystal's structure and ground state.", "In its magnetic order, a distortion strains the crystal by up to 0.3%, which is averaged out in the structure that is given.", "Spin–orbit coupling takes the ground state's density of states at the Fermi level from 0.13 to 0.21 per eV per atom."]}, "run_times": {"this_property": ["Our DFT code, r²SCAN single point with density of states, 2 runs (30 atoms, 7×7×7 k-mesh, 13×13×13 k-mesh for the density of states, spin-polarised): 3.6 to 3.8 min each on 16 vCPUs (AMD EPYC).", "Of these, the runs added for the analysis of the shells (methods run: r²SCAN) used 60 vCPU-minutes.", "Of these, the runs added for the analysis of the Fermi level (methods run: r²SCAN) used 58 vCPU-minutes.", "A calculation may also rest on runs that weren't added for it."]}}